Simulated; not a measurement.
{"material": "amorphous SiO₂/largely crystalline HfO₂ with an oxide layer of 75% Sc and 25% Mo", "family": "dipole layers between amorphous silica and largely crystalline hafnia", "design": {"dopant": "Sc", "codopant": "Mo", "share": 25}, "added_cations_1e14_per_cm2": {"Mo": 1.81, "Sc": 5.44}, "method": "Learned potentials made this structure. NEP89 quenched the two films, and PET-MAD relaxed them, and then, with every mass set to 25 u, melted the middle of the stack at 5000 K, held it at 3200 K for 4.5 ps, cooled it to 1400 K in 9 ps and then to 100 K, and relaxed it. r²SCAN at 500 eV (PAW, Γ point, dipole correction) then relaxed it for up to 12 steps, towards 0.12 eV/Å. Atoms tagged 0 stayed where the potentials put them, and those tagged 2 moved as one body. The undoped stacks' and crystalline oxides' values were calculated beforehand in the DFT code, with the same PAW files. A threshold shift is the vacuum step of a blank, which is the same stack with a layer of HfO₂, less this stack's.", "check_against_measurements": "This method missed its check: for six elements, differences between mean shifts were 0.32 V off, where 0.25 was allowed and predicting no change gives 0.44. That supports a large change's direction, and not its size. The other quantities are unchecked. No measured shift was compared for Mo. Measured with Sc alone, in other stacks: −0.05 V for a whole film of its oxide, with fixed charge taken out (Adachi et al., ECS Transactions 11(4), 157, 2007).", "limits": "There is no silicon channel, gate metal or fixed charge, and the layer was put at the interface by hand. The potentials have no explicit long-range electrostatics. PET-MAD's energies favour large dipoles more than r²SCAN's do, so it probably exaggerates differences between layers. The slab's free faces can set its gap. The melt's height is fixed by an assumed volume for each oxide, which the added thickness mostly repeats.", "note": "This is one small glass. Its step scatters from glass to glass by 0.6 to 1.2 V, depending on the layer, so only the mean of many is a prediction. A state's shares are as the DFT code divides it among the atoms, and another division would give other shares.", "zero_of_the_shifts": "The blank only adds HfO₂ to HfO₂, which should shift nothing, yet its vacuum step lies 0.26 ± 0.05 V from that of the stack with no layer, for an unknown cause. So the zero of these shifts is unsure by about that much, and those from the blank were mostly more negative than the measured ones. This layer's mean shift is negative from the blank and positive from the stack with no layer, so the calculation doesn't show which way it moves a threshold.", "threshold_shift_of_all_cells_V": {"mean": -0.052, "standard_error": 0.078, "cells": 125, "mean_from_the_stack_with_no_layer": 0.204}, "r2SCAN": {"vacuum_step_hafnia_less_silica_eV": -1.274, "slab_gap_eV": 3.211, "highest_filled_state_shares": {"Si": 0.0, "O": 0.95, "Hf": 0.05, "Sc": 0.0, "Mo": 0.0}, "lowest_empty_state_shares": {"Si": 0.0, "O": 0.4, "Hf": 0.03, "Sc": 0.03, "Mo": 0.54}, "threshold_shift_V": -0.27, "largest_force_left_eV_per_angstrom": 0.078, "dopants": {"Mo": {"effective_coordination_number": 3.79, "oxygen_bond_angstrom": 1.767, "share_of_its_oxygens_on_Si": 0.0, "share_of_its_oxygens_on_Hf": 0.5}, "Sc": {"effective_coordination_number": 4.46, "oxygen_bond_angstrom": 2.054, "share_of_its_oxygens_on_Si": 0.14, "share_of_its_oxygens_on_Hf": 0.62}}, "Si_O_Si_bridges": 47, "oxygens_on_one_Si": 2, "O_O_bonds": 0}, "structure_from_the_learned_potentials": {"cell_angstrom": [10.5, 10.5, 29.0], "elements": "Si O Si Si Si O O O O Si O O Si O O O O O Si O O Si O O Si Si O Si O Si O O O O Si O O Si O Si O O O Si Si O Si Si Si O Si O O O Si O O O O O O O O Si O O O O O Si O O Hf O Hf O O O O O O Hf O O O Hf Hf O Hf O O Hf Hf Hf O O Hf O Hf O O Hf Hf Hf O Hf O O O Hf O O Hf Hf Hf O O O O O O Hf O O Hf O O O O O O O O O O Hf O O Hf Hf O O O O Sc Sc O O O O O Mo Mo O Sc O O Sc Sc Sc O O O O O O O", "tags": "00001001110001000001110011011001110110111000011011000011100110111100100022121212221221212222211121112112212222112212212112211122222111111211111111111111111111111111111", "positions_angstrom": [[8.664, 9.329, 6.131], [10.185, 8.838, 6.07], [7.684, 6.596, 5.984], [7.259, 2.282, 8.41], [7.778, 8.692, 11.53], [2.057, 10.131, 6.052], [5.978, 1.662, 7.616], [2.639, 5.369, 11.013], [4.236, 7.294, 11.827], [2.833, 2.396, 8.967], [9.453, 3.037, 5.137], [3.985, 9.291, 7.527], [4.941, 5.082, 6.157], [10.163, 0.075, 9.573], [10.035, 4.465, 7.386], [1.264, 8.725, 8.116], [8.048, 9.364, 7.651], [1.68, 3.224, 8.183], [7.469, 8.053, 8.451], [3.608, 9.707, 12.505], [3.579, 7.266, 9.318], [2.034, 9.901, 12.078], [6.226, 5.941, 5.641], [8.746, 0.332, 5.521], [5.304, 4.359, 9.054], [3.881, 6.309, 10.604], [8.416, 2.32, 7.295], [9.005, 0.811, 10.52], [4.222, 3.178, 9.116], [5.539, 1.998, 6.07], [4.389, 0.881, 5.8], [0.39, 6.184, 12.162], [0.049, 8.049, 10.323], [7.797, 1.358, 9.592], [3.386, 0.126, 6.842], [2.43, 2.1, 10.499], [0.401, 4.936, 9.807], [2.026, 5.938, 6.005], [8.33, 10.184, 11.456], [4.757, 8.832, 11.724], [6.794, 3.73, 8.983], [6.88, 1.986, 5.148], [7.811, 8.13, 5.383], [4.512, 8.522, 8.828], [0.859, 4.606, 8.3], [9.465, 1.93, 11.559], [2.062, 2.347, 12.045], [1.22, 8.806, 6.494], [1.078, 5.025, 11.271], [5.15, 5.326, 10.343], [9.922, 4.499, 5.757], [8.8, 5.603, 5.362], [1.813, 5.718, 7.606], [5.887, 7.891, 8.31], [10.465, 7.729, 11.917], [0.955, 3.604, 12.068], [6.307, 8.778, 12.218], [4.932, 5.23, 7.761], [3.539, 5.602, 5.539], [1.986, 9.757, 10.453], [1.464, 0.873, 12.537], [0.9, 5.006, 5.241], [4.804, 9.384, 10.18], [0.715, 9.313, 9.536], [7.767, 8.05, 10.034], [8.917, 7.893, 12.405], [4.967, 3.49, 5.846], [1.839, 7.519, 5.752], [1.007, 8.758, 12.666], [8.409, 1.913, 5.724], [7.998, 6.759, 7.599], [3.024, 1.074, 8.085], [6.294, 5.243, 22.337], [7.406, 3.493, 22.046], [4.584, 10.444, 19.712], [10.127, 10.491, 21.849], [3.625, 6.507, 17.795], [7.736, 1.744, 23.86], [0.754, 5.181, 20.193], [4.928, 1.74, 23.812], [10.126, 3.486, 21.845], [3.63, 10.49, 23.436], [6.045, 5.2, 20.18], [2.158, 10.49, 22.044], [7.407, 10.495, 22.047], [2.117, 1.77, 18.311], [1.042, 1.74, 22.326], [2.217, 8.355, 16.297], [1.044, 8.74, 22.328], [2.486, 8.741, 23.858], [2.485, 1.743, 23.852], [8.882, 3.49, 23.434], [1.044, 5.239, 22.327], [9.959, 3.474, 19.676], [5.979, 3.462, 18.249], [8.481, 0.065, 18.174], [6.295, 8.744, 22.335], [0.996, 6.991, 18.327], [9.986, 6.986, 19.673], [8.763, 1.788, 20.012], [4.878, 10.493, 21.853], [4.693, 6.937, 19.737], [1.927, 8.913, 18.355], [8.881, 10.493, 23.435], [7.738, 5.241, 23.863], [8.255, 6.875, 15.786], [10.18, 1.741, 23.805], [4.928, 5.242, 23.811], [2.156, 6.99, 22.045], [6.292, 1.744, 22.336], [8.574, 3.41, 18.015], [9.858, 5.834, 15.631], [3.63, 6.989, 23.437], [3.628, 3.49, 23.436], [9.909, 0.044, 19.708], [10.125, 6.989, 21.845], [4.928, 8.74, 23.808], [3.24, 0.014, 18.143], [2.485, 5.24, 23.857], [0.729, 0.062, 18.139], [3.501, 1.751, 19.882], [8.884, 6.991, 23.436], [7.738, 8.747, 23.862], [0.799, 1.773, 20.102], [4.601, 3.524, 19.802], [8.793, 5.249, 19.84], [4.877, 6.991, 21.852], [10.18, 5.238, 23.802], [4.877, 3.491, 21.853], [2.157, 3.492, 22.04], [10.18, 8.736, 23.804], [7.554, 8.896, 16.281], [0.778, 8.83, 20.132], [6.007, 8.731, 20.211], [3.379, 3.551, 18.146], [7.318, 8.772, 18.549], [3.499, 5.284, 20.028], [7.406, 6.994, 22.052], [7.307, 1.717, 18.592], [7.297, 5.234, 18.501], [5.918, 10.372, 14.508], [8.598, 7.03, 17.989], [6.021, 1.737, 20.195], [8.787, 8.722, 19.917], [9.514, 2.238, 13.511], [4.741, 2.717, 16.654], [7.373, 5.163, 16.433], [8.593, 0.597, 14.554], [4.456, 7.057, 15.052], [2.214, 5.343, 15.645], [3.486, 8.579, 19.673], [3.128, 6.822, 16.075], [7.215, 0.1, 15.537], [6.142, 7.007, 18.314], [6.571, 4.66, 14.604], [7.209, 6.428, 14.228], [0.751, 3.509, 18.068], [2.358, 3.34, 14.905], [2.036, 5.16, 18.6], [9.49, 3.979, 16.03], [8.232, 3.475, 14.401], [4.775, 3.924, 15.231], [2.851, 2.015, 16.298], [6.689, 1.62, 16.455], [3.103, 2.792, 13.159], [5.999, 10.441, 18.3], [0.336, 2.943, 14.887]]}, "structure_after_r2SCAN": {"cell_angstrom": [10.5, 10.5, 29.0], "elements": "Si O Si Si Si O O O O Si O O Si O O O O O Si O O Si O O Si Si O Si O Si O O O O Si O O Si O Si O O O Si Si O Si Si Si O Si O O O Si O O O O O O O O Si O O O O O Si O O Hf O Hf O O O O O O Hf O O O Hf Hf O Hf O O Hf Hf Hf O O Hf O Hf O O Hf Hf Hf O Hf O O O Hf O O Hf Hf Hf O O O O O O Hf O O Hf O O O O O O O O O O Hf O O Hf Hf O O O O Sc Sc O O O O O Mo Mo O Sc O O Sc Sc Sc O O O O O O O", "tags": "00001001110001000001110011011001110110111000011011000011100110111100100022121212221221212222211121112112212222112212212112211122222111111211111111111111111111111111111", "positions_angstrom": [[8.664, 9.329, 6.131], [10.185, 8.838, 6.07], [7.684, 6.596, 5.984], [7.259, 2.282, 8.41], [7.813, 8.684, 11.512], [2.057, 10.131, 6.052], [5.978, 1.662, 7.616], [2.663, 5.347, 10.965], [4.192, 7.304, 11.814], [2.849, 2.406, 8.939], [9.453, 3.037, 5.137], [3.985, 9.291, 7.527], [4.941, 5.082, 6.157], [10.132, -0.004, 9.527], [10.035, 4.465, 7.386], [1.264, 8.725, 8.116], [8.048, 9.364, 7.651], [1.68, 3.224, 8.183], [7.469, 8.053, 8.451], [3.662, 9.715, 12.5], [3.569, 7.276, 9.307], [2.091, 9.903, 12.076], [6.226, 5.941, 5.641], [8.746, 0.332, 5.521], [5.315, 4.369, 9.052], [3.886, 6.314, 10.584], [8.416, 2.32, 7.295], [9.032, 0.785, 10.493], [4.229, 3.192, 9.12], [5.539, 1.998, 6.07], [4.389, 0.881, 5.8], [0.443, 6.167, 12.168], [0.132, 7.998, 10.317], [7.819, 1.388, 9.602], [3.386, 0.126, 6.842], [2.442, 2.041, 10.444], [0.409, 4.888, 9.826], [2.026, 5.938, 6.005], [8.289, 10.201, 11.433], [4.787, 8.814, 11.713], [6.8, 3.734, 8.976], [6.88, 1.986, 5.148], [7.811, 8.13, 5.383], [4.512, 8.522, 8.828], [0.859, 4.606, 8.3], [9.653, 1.846, 11.49], [2.261, 2.359, 11.993], [1.22, 8.806, 6.494], [1.117, 4.998, 11.278], [5.174, 5.36, 10.32], [9.922, 4.499, 5.757], [8.8, 5.603, 5.362], [1.813, 5.718, 7.606], [5.887, 7.891, 8.31], [10.528, 7.716, 11.908], [1.109, 3.57, 12.091], [6.333, 8.687, 12.184], [4.932, 5.23, 7.761], [3.539, 5.602, 5.539], [1.99, 9.78, 10.457], [1.605, 0.911, 12.568], [0.9, 5.006, 5.241], [4.817, 9.381, 10.175], [0.732, 9.293, 9.537], [7.813, 8.034, 10.02], [8.989, 7.937, 12.378], [4.967, 3.49, 5.846], [1.839, 7.519, 5.752], [1.055, 8.769, 12.662], [8.409, 1.913, 5.724], [7.998, 6.759, 7.599], [3.024, 1.074, 8.085], [7.084, 5.0, 22.142], [8.195, 3.25, 21.852], [5.383, 10.206, 19.515], [10.917, 10.247, 21.654], [4.375, 6.417, 17.618], [8.526, 1.5, 23.666], [1.551, 4.93, 19.98], [5.717, 1.497, 23.618], [10.916, 3.242, 21.65], [4.419, 10.247, 23.241], [6.814, 4.963, 20.0], [2.947, 10.246, 21.849], [8.197, 10.252, 21.852], [2.884, 1.5, 18.133], [1.832, 1.497, 22.131], [2.91, 8.165, 16.087], [1.834, 8.497, 22.133], [3.275, 8.498, 23.663], [3.274, 1.5, 23.657], [9.671, 3.247, 23.239], [1.834, 4.996, 22.132], [10.75, 3.239, 19.498], [6.732, 3.209, 18.08], [9.257, -0.165, 17.955], [7.084, 8.501, 22.14], [1.759, 6.751, 18.134], [10.762, 6.737, 19.483], [9.553, 1.54, 19.829], [5.668, 10.25, 21.658], [5.459, 6.711, 19.553], [2.723, 8.659, 18.188], [9.671, 10.249, 23.24], [8.528, 4.998, 23.668], [8.901, 6.61, 15.614], [10.969, 1.498, 23.61], [5.718, 4.998, 23.616], [2.946, 6.747, 21.85], [7.081, 1.5, 22.141], [9.335, 3.196, 17.876], [10.53, 5.632, 15.439], [4.42, 6.746, 23.242], [4.417, 3.247, 23.241], [10.69, -0.201, 19.511], [10.914, 6.746, 21.65], [5.718, 8.497, 23.613], [4.03, -0.245, 17.963], [3.274, 4.997, 23.662], [1.516, -0.199, 17.958], [4.288, 1.511, 19.679], [9.674, 6.747, 23.241], [8.528, 8.503, 23.667], [1.585, 1.527, 19.915], [5.359, 3.296, 19.609], [9.575, 5.006, 19.692], [5.666, 6.747, 21.657], [10.969, 4.995, 23.607], [5.666, 3.247, 21.658], [2.946, 3.249, 21.845], [10.97, 8.492, 23.609], [8.286, 8.622, 16.136], [1.567, 8.586, 19.941], [6.799, 8.507, 20.014], [4.14, 3.302, 17.947], [8.1, 8.518, 18.369], [4.272, 5.059, 19.791], [8.196, 6.751, 21.857], [8.093, 1.497, 18.424], [8.069, 4.992, 18.357], [6.714, 10.192, 14.427], [9.354, 6.763, 17.841], [6.804, 1.47, 20.005], [9.578, 8.492, 19.722], [10.156, 2.012, 13.408], [5.477, 2.393, 16.5], [8.056, 4.91, 16.299], [9.381, 0.323, 14.486], [5.062, 6.764, 14.802], [2.879, 5.075, 15.708], [4.269, 8.358, 19.535], [3.794, 6.619, 15.913], [8.004, -0.127, 15.478], [6.903, 6.766, 18.129], [7.265, 4.34, 14.498], [7.874, 6.097, 14.064], [1.513, 3.254, 17.873], [3.051, 3.126, 14.842], [2.803, 4.909, 18.343], [10.233, 3.764, 15.906], [8.926, 3.204, 14.363], [5.443, 3.573, 15.054], [3.588, 1.716, 16.138], [7.498, 1.446, 16.307], [3.456, 2.766, 12.934], [6.776, 10.197, 18.063], [1.046, 2.739, 14.794]]}, "run_times": ["melt and quench of 2 cells with the learned potential PET-MAD, 64 runs (167 atoms): 2,486 to 5,265 s each on 4 vCPUs (AMD EPYC, Intel Xeon).", "r²SCAN relaxation, 127 runs (167 atoms): 100 to 968 s each on 16 vCPUs (AMD EPYC, Intel Xeon).", "HSE06 single point, 4 runs (167 atoms): 435 to 449 s each on 16 vCPUs (AMD EPYC)."]}